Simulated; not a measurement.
{"formula": "Th3Ir2Ge4", "space_group": "C2/m", "property": "electric field gradients and quadrupole couplings", "method": {"name": "r²SCAN", "program": "dft", "known_error": "These runs use's own PAW data, which differ from the ground state's."}, "notes": ["The gradients are for atoms at rest. Vzz is the tensor's principal value of largest size. A coupling is the size of eQVzz/h, for the isotope's tabulated quadrupole moment Q (Stone, IAEA, INDC(NDS)-0833, 2021). A site's number counts its element's sites in the structure's order.", "Spin–orbit coupling is left out, which can move the gradients at and beside Th and Ir. In our tests it moved some heavy elements' by next to nothing, and Bi's in Bi₂Se₃ by over half.", "We haven't compared a gradient at Th1 and Th2 with measurement, so the known error doesn't cover it."], "caution": "Some of these results are doubtful; see the notes after them.", "structure": {"cell": {"a": 11.129, "b": 4.331, "c": 8.364, "beta": 102.69}, "sites": [["Th", "2a", 0, 0, 0], ["Th", "4i", 0.3291, 0, 0.3455], ["Ir", "4i", 0.3846, 0, 0.7089], ["Ge", "4i", 0.0404, 0, 0.3713], ["Ge", "4i", 0.2847, 0, 0.9425]], "relaxed_in": "r²SCAN", "starting_structure": "a calculated one from the Alexandria database"}, "values": {"sites": {"Th1": {"Vzz_1e21_V_per_m2": 18.6, "asymmetry": 0.66, "isotope": "229Th", "quadrupole_coupling_size_MHz": 1402, "highest_NQR_line_MHz": 393}, "Th2": {"Vzz_1e21_V_per_m2": -18.0, "asymmetry": 0.12, "isotope": "229Th", "quadrupole_coupling_size_MHz": 1352, "highest_NQR_line_MHz": 404}, "Ir": {"Vzz_1e21_V_per_m2": 33.4, "asymmetry": 0.34, "Vzz_axis": "at 76° to its shortest bond (to Ge)", "isotope": "191Ir", "quadrupole_coupling_size_MHz": 659, "highest_NQR_line_MHz": 336}, "Ge1": {"Vzz_1e21_V_per_m2": 5.7, "asymmetry": 0.85, "isotope": "73Ge", "quadrupole_coupling_size_MHz": 27.0, "highest_NQR_line_MHz": 4.22}, "Ge2": {"Vzz_1e21_V_per_m2": 10.9, "asymmetry": 0.06, "isotope": "73Ge", "quadrupole_coupling_size_MHz": 51.8, "highest_NQR_line_MHz": 8.63}}}, "ground_state": {"method": "r²SCAN", "program": "dft", "energy_above_hull_meV_per_atom": 0, "magnetic_order": "none"}, "notes_on_the_results": {"notes": ["By Löwdin's projections in the DFT code, Ir's d orbitals hold 8.04 electrons, and dxy + dx²−y² − (dxz + dyz)/2 − dz² is −0.09, with z along the axis of Vzz. These counts move charge from anions to cations, so they compare only between sites with like neighbours, and to about 0.03 electron. A positive imbalance makes Vzz more positive, but uneven p orbitals, which aren't counted, often outweigh it.", "The gradient at Ir is less sure than the known error says.", "At Th1, Th2, Ge1 and Ge2, a coarser mesh of k-points may change the gradient by up to a quarter, or by 0.04 × 10²¹ V/m² where it is small.", "Where the asymmetry is near 1, Vzz's sign and axis say little."]}, "run_times": {"this_property": ["r²SCAN single point with electric field gradients (9 atoms, 2,304 k-points): 2.2 min on 16 vCPUs (Intel Xeon).", "r²SCAN single point with electric field gradients on a coarser k-mesh as a check (9 atoms, 1,080 k-points): 2.3 min on 4 vCPUs (Intel Xeon).", "r²SCAN single point (9 atoms, 480 k-points): 18 s on 16 vCPUs (Intel Xeon).", "Together these used 50 vCPU-minutes."]}}